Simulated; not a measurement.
{"formula": "NaAgSn2I6", "space_group": "R3", "property": "relaxed structure and formation energy", "method": {"name": "r²SCAN+rVV10", "program": "our DFT code"}, "notes": ["A learned potential took the relaxation's first steps, and DFT finished it. No distortion of lower symmetry was looked for, except any that an order of spins or orbitals brings, so the crystal may be unstable against one.", "The values with spin–orbit coupling rest on a further run, with no atom moved. All the others leave it out. In our tests on six compounds, our DFT code and VASP differed by 0.01 eV per atom on average in the coupling's effect on the formation energy.", "The hull is built from a list of measured and predicted phases of these elements, in the same method. Most of those were relaxed by a learned potential and then loosely by DFT, which in a few left the potential's cell as it was.", "In our tests the cohesive energies of 22 transition metals missed by 0.4 eV per atom on average, and a compound carries its elements' errors in proportion.", "A label such as Sn1 counts that element's sites, in the structure's order.", "The formation energy is relative to bcc Na, fcc Ag, grey Sn and solid I₂.", "Our list of phases has no other structure of this formula, so none was compared.", "r²SCAN+rVV10 puts Cu's and Ag's filled d levels too high, so such a compound's gap is typically 1 to 2 eV too narrow, and can close.", "With spin–orbit coupling a gap in r²SCAN+rVV10 is usually too narrow, so it needn't be nearer the real one than the gap without."], "values": {"formation_energy_eV_per_atom": -0.626, "energy_above_hull_meV_per_atom": 35, "cohesive_energy_eV_per_atom": 2.62, "band_gap_eV": 1.57, "gap_is_direct": false, "least_direct_gap_eV": 1.71, "density_g_per_cm3": 4.99, "volume_Å3_per_atom": 37.57, "magnetic_order": "none", "formation_energy_with_spin_orbit_eV_per_atom": -0.608, "band_gap_with_spin_orbit_eV": 1.41, "least_direct_gap_with_spin_orbit_eV": 1.41, "dimensions_of_bonding": 3, "is_polar": true, "nearest_neighbours_Å": {"Ag–I": 3.02, "Na–I": 3.12, "Sn–I": 3.15}, "neighbours": {"Na": "6 I (3 at 3.12 and 3 at 3.22 Å) [NaI₆ octahedron, angles 86 to 93°]", "Ag": "6 I (3 at 3.02 and 3 at 3.08 Å) [AgI₆ octahedron]", "Sn1": "6 I (3 at 3.15 and 3 at 3.18 Å) [SnI₆ octahedron, angles 86 to 95°]", "Sn2": "6 I at 3.17 Å [SnI₆ octahedron, angles 84 to 95°]", "I1": "1 Ag at 3.08 Å, 1 Na at 3.12 Å and 2 Sn at 3.15 and 3.17 Å", "I2": "1 Ag at 3.02 Å, 2 Sn at 3.17 and 3.18 Å and 1 Na at 3.22 Å"}, "shortest_distances_of_other_pairs_Å": {"Ag–Sn": 3.9, "Na–Sn": 3.9}, "lowest_mixture_of_other_formulas": [{"formula": "SnI2", "space_group": "P3m1", "share_of_atoms": 0.6, "formation_energy_eV_per_atom": -0.523, "structure_is_by_analogy": true}, {"formula": "AgI", "space_group": "P6_3mc", "share_of_atoms": 0.2, "formation_energy_eV_per_atom": -0.269, "structure_is_from": "the Materials Project"}, {"formula": "NaI", "space_group": "Fm-3m", "share_of_atoms": 0.2, "formation_energy_eV_per_atom": -1.472, "structure_is_from": "the Materials Project"}], "energy_above_that_mixture_meV_per_atom": 35}, "structure": {"cell": {"a": 7.742, "c": 21.709}, "sites": [["Na", "3a", 0, 0, 0], ["Ag", "3a", 0, 0, 0.5018], ["Sn", "3a", 0, 0, 0.1799], ["Sn", "3a", 0, 0, 0.6816], ["I", "9b", 0.0062, 0.6878, 0.5886], ["I", "9b", -0.0012, 0.3478, 0.7581]], "relaxed_in": "r²SCAN+rVV10", "before_relaxation": {"source": "a calculated one from the Alexandria database", "space_group": "R3", "cell": {"a": 7.963, "c": 21.77}, "sites": [["Na", "3a", 0, 0, 0], ["Ag", "3a", 0, 0, 0.4975], ["Sn", "3a", 0, 0, 0.185], ["Sn", "3a", 0, 0, 0.6851], ["I", "9b", 0.0031, 0.6963, 0.5938], ["I", "9b", 0.0085, 0.3563, 0.7638]]}}, "notes_on_the_results": {"notes": ["Through its 6 I, Na shares a face with 1 Sn, edges with 3 Sn, and corners with 6 Ag and 3 Sn. Through its 6 I, Ag shares a face with 1 Sn, edges with 3 Sn, and corners with 6 Na and 3 Sn. Through its 6 I, Sn1 shares a face with 1 Na, edges with 3 Ag, and corners with 3 Na and 6 Sn (Sn–I–Sn 129 to 132°). Through its 6 I, Sn2 shares a face with 1 Ag, edges with 3 Na, and corners with 3 Ag and 6 Sn (Sn–I–Sn 129 to 132°).", "No moments survive from a start with parallel spins.", "The band gap is indirect, from Γ to the zone-boundary point k = (0, 0.5, 1). The least direct gap lies at Γ. Here k is in the reciprocal axes of the conventional cell."], "on_the_method": {"known_error": "On compounds with a large volume per atom in our tests, it missed measured formation enthalpies by 0.06 eV per atom and volumes by 1.7% on average. Its competing phases and elements may have used any of our builds. Put on one zero, their energies agreed within 0.13 meV per atom in nine of ten, but about one magnetic run in fifty ended in another state."}}, "run_times": {"relaxation_and_ground_state": ["The learned potential PET-MAD, first guess at the structure, which DFT may not use (10 atoms): 15 s on 4 vCPUs (AMD EPYC).", "Our DFT code, r²SCAN+rVV10 single point, 2 runs (10 atoms): 15 s (16 k-points) and 26 s (3×3×3 k-mesh, spin-polarised) on 4 vCPUs (Intel Xeon).", "Our DFT code, r²SCAN+rVV10 relaxation (10 atoms, 3×3×3 k-mesh, 9 steps): 78 s on 4 vCPUs (Intel Xeon).", "Our DFT code, r²SCAN+rVV10 relaxation (10 atoms, 100 k-points, 2 steps): 19 s on 16 vCPUs (Intel Xeon).", "Our DFT code, r²SCAN+rVV10 single point with band energies, 2 runs (10 atoms, 3×3×3 k-mesh): 15 s (bands at 35 k-points) and 17 s (bands at 53 k-points) on 16 vCPUs (Intel Xeon).", "Our DFT code, r²SCAN+rVV10+SOC single point with band energies, 2 runs (10 atoms, 16 k-points): 17 s (with a search for the band edges over many further k-points) and 20 s (bands at 10 k-points) on 16 vCPUs (Intel Xeon).", "Together these used 32 vCPU-minutes."]}}